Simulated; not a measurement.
{"formula": "NaRa3RuO6", "space_group": "R-3c", "property": "relaxed structure and formation energy", "method": {"name": "r²SCAN", "program": "dft", "known_error": "On oxides and halides in our tests, it missed measured formation enthalpies by 0.07 eV per atom and volumes by 1% on average."}, "notes": ["A learned potential took the relaxation's first steps, and DFT finished it. No distortion of lower symmetry was looked for, except any that an order of spins or orbitals brings, so the crystal may be unstable against one.", "The values with spin–orbit coupling rest on a further run, with no atom moved and the spins started along c. All the others leave it out.", "The hull is built from a list of measured and predicted phases of these elements, in the same method. Most of those were relaxed by a learned potential and then loosely by DFT, which in a few left the potential's cell as it was.", "In our tests the cohesive energies of 22 transition metals missed by 0.4 eV per atom on average, and a compound carries its elements' errors in proportion.", "The formation energy is relative to bcc Na, bcc Ra, hcp Ru and O₂ molecules.", "Our list of phases has no other structure of this formula, so none was compared.", "Nearly all the compounds of Ra from which the hull is built are copies of like elements' compounds, so a missing competing phase is likelier than usual.", "Radium has no stable isotope, so this crystal is radioactive.", "The magnetic orders were compared without spin–orbit coupling, which is strong on Ru, and can change which is lowest.", "r²SCAN can choose the wrong magnetic order, or give one to a crystal that really has none."], "caution": "Some of these results are doubtful; see the notes after them.", "structure": {"cell": {"a": 10.407, "c": 12.053}, "sites": [["Na", "6a", 0, 0, 0.25], ["Ra", "18e", 0.3556, 0, 0.25], ["Ru", "6b", 0, 0, 0], ["O", "36f", 0.015, 0.1615, 0.4025]], "relaxed_in": "r²SCAN", "before_relaxation": {"source": "a guess, made by putting other elements into another crystal's structure, with its cell estimated from like compounds, by learned potentials and a fit to DFT's volumes", "space_group": "R-3c", "cell": {"a": 10.258, "c": 12.073}, "sites": [["Na", "6a", 0, 0, 0.25], ["Ra", "18e", 0.3571, 0, 0.25], ["Ru", "6b", 0, 0, 0], ["O", "36f", 0.0186, 0.1679, 0.4012]]}}, "values": {"formation_energy_eV_per_atom": -2.234, "energy_above_hull_meV_per_atom": 0, "cohesive_energy_eV_per_atom": 4.85, "band_gap_eV": 1.64, "gap_is_direct": true, "least_direct_gap_eV": 1.64, "density_g_per_cm3": 7.92, "volume_Å3_per_atom": 17.13, "magnetic_order": "antiferromagnetic", "kind_of_order_is_decided_in_this_method": true, "net_moment_μB_per_formula_unit": 0.0, "formation_energy_with_spin_orbit_eV_per_atom": -2.236, "band_gap_with_spin_orbit_eV": 1.56, "dimensions_of_bonding": 3, "is_polar": false, "nearest_neighbours_Å": {"Ru–O": 1.99, "Na–O": 2.44, "Ra–O": 2.79}, "neighbours": {"Na": "6 O at 2.44 Å [distorted NaO₆ trigonal prism]", "Ra": "8 O at 2.79 to 2.95 Å", "Ru": "6 O at 1.99 Å [RuO₆ octahedron]", "O": "1 Ru at 1.99 Å, 1 Na at 2.44 Å and 4 Ra at 2.79 to 2.95 Å"}, "shortest_distances_of_other_pairs_Å": {"Na–Ru": 3.01, "Ra–Ru": 3.51, "Na–Ra": 3.7, "Ra–Ra": 3.91}, "lowest_mixture_of_other_formulas": [{"formula": "Na2Ra5Ru3O14", "space_group": "P2_1", "share_of_atoms": 0.574, "formation_energy_eV_per_atom": -2.092, "structure_is_by_analogy": true}, {"formula": "RaO", "space_group": "Fm-3m", "share_of_atoms": 0.306, "formation_energy_eV_per_atom": -2.527, "structure_is_by_analogy": true}, {"formula": "Na3RuO4", "space_group": "C2/m", "share_of_atoms": 0.115, "formation_energy_eV_per_atom": -1.598, "structure_is_from": "the Materials Project"}, {"formula": "Ru", "share_of_atoms": 0.005}], "energy_above_that_mixture_meV_per_atom": -75}, "notes_on_the_results": {"notes": ["Through its 6 O, Na shares faces with 2 Ru, edges with 9 Ra, and corners with 6 Ra. Through its 8 O, Ra shares faces with 4 Ra and 2 Ru, edges with 3 Na and 4 Ra, and corners with 2 Na, 4 Ra and 2 Ru. Through its 6 O, Ru shares faces with 2 Na and 6 Ra, and corners with 6 Ra.", "The relaxed crystal is itself among the listed phases, one built by analogy with a form of NaBa₃RuO₆.", "The band gap is direct, at the zone-boundary point k = (0.5, 0, 0.5). Here k is in the reciprocal axes of the conventional cell.", "Without a U, the gap in r²SCAN of a compound with moments on an open d shell can be several times too narrow."]}, "run_times": {"relaxation_and_ground_state": ["The learned potential PET-MAD, first guess at the structure, which DFT may not use (22 atoms): 16 s on 4 vCPUs (AMD EPYC).", "r²SCAN single point, 4 runs (22 atoms, 32 k-points): from 31 s (light settings) to 76 s (spin-polarised) on 4 vCPUs (Intel Xeon), summing to 3.8 min.", "r²SCAN single point, 6 runs (spin-polarised): from 27 s to 54 s (both of those: 44 atoms, 16 k-points, light settings) on 16 vCPUs (Intel Xeon), summing to 4.0 min.", "r²SCAN relaxation (22 atoms, 32 k-points, spin-polarised, 7 steps): 89 s on 16 vCPUs (Intel Xeon).", "r²SCAN single point with band energies, 3 runs (22 atoms, spin-polarised): from 23 s (3×3×3 k-mesh, bands at 9 k-points) to 71 s (108 k-points, bands at 29 k-points) on 16 vCPUs (Intel Xeon), summing to 2.2 min.", "r²SCAN+SOC single point with band energies (22 atoms, 3×3×3 k-mesh, bands at 9 k-points): 2.6 min on 16 vCPUs (Intel Xeon).", "Together these used 3.0 vCPU-hours."]}}